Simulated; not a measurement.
{"formula": "Hf2NbRu3", "space_group": "P4/mmm", "property": "plasma frequency and Fermi velocity", "method": {"name": "r²SCAN", "program": "The DFT code and BoltzTraP2 26.3.1", "known_error": "In our tests on 28 metals, its plasma frequencies missed the measured ones by 13% in the median and were mostly too high, most of all in the magnets Fe and FeSn, at 1.7 and 2.6 times the measured."}, "notes": ["BoltzTraP2 interpolated the bands from 3388 irreducible k-points. The sums over the Fermi surface are at 300 K, without spin–orbit coupling. The plasma frequency is Drude's, unscreened. All electrons are taken to have one mean free path λ, which isn't calculated. Correlations that make electrons heavier are left out."], "values": {"plasma_frequency_eV": 3.74, "rms_fermi_velocity_1e5_m_per_s": 3.86, "resistivity_times_mean_free_path_1e-16_ohm_m2": 15.8, "lowest_plasma_frequency_eV": 2.63, "highest_plasma_frequency_eV": 4.19, "resistivity_times_mean_free_path_along_best_axis_1e-16_ohm_m2": 12.9, "resistivity_times_mean_free_path_along_worst_axis_1e-16_ohm_m2": 29.5}, "structure": {"cell": {"a": 3.203, "c": 9.622}, "sites": [["Hf", "2g", 0, 0, 0.3316], ["Nb", "1a", 0, 0, 0], ["Ru", "1d", 0.5, 0.5, 0.5], ["Ru", "2h", 0.5, 0.5, 0.1633]], "relaxed_in": "r²SCAN", "starting_structure": "a calculated one from the Alexandria database"}, "ground_state": {"method": "r²SCAN", "program": "dft", "energy_above_hull_meV_per_atom": 34, "magnetic_order": "none"}, "notes_on_the_results": {"notes": ["The plasma frequency is 4.19 eV in the ab plane and 2.63 along c, with a root mean square of 3.74. On their own k-mesh, these sums have 0.59 states per eV and atom at the Fermi level.", "The resistivity times λ is 12.9 × 10⁻¹⁶ Ω m² in the ab plane and 29.5 along c, with a harmonic mean of 15.8."]}, "run_times": {"this_property": ["r²SCAN single point with band energies, 6 runs (6 atoms, 432 k-points): from 13 s (bands at 84 k-points) to 42 s (bands at 320 k-points) on 4 vCPUs, summing to 3.0 min.", "r²SCAN single point with band energies, 5 runs (6 atoms, 432 k-points): from 10 s (bands at 484 k-points) to 18 s (bands at 1,265 k-points) on 16 vCPUs (AMD EPYC), summing to 67 s.", "BoltzTraP2, band interpolation and Boltzmann transport, 4 runs (6 atoms, 9 bands): from 7 s (198 irreducible k-points) to 16 s (1,265 irreducible k-points) on 4 vCPUs (AMD EPYC), summing to 40 s.", "BoltzTraP2, band interpolation and Boltzmann transport (6 atoms, 9 bands, 3,388 irreducible k-points): 97 s on 32 vCPUs (AMD EPYC).", "Together these used 84 vCPU-minutes."]}}